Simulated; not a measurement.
{"material": "Mg₀.₁₂₅Cd₀.₁₈₇₅Zn₀.₆₈₇₅O/Cd₀.₁₈₇₅Zn₀.₈₁₂₅O on Cd₀.₁₈₇₅Zn₀.₈₁₂₅O(0001)", "family": "junctions of wurtzite nitrides and oxides", "design": {"substrate": "Cd0.1875Zn0.8125O", "face": "0001", "first": "Mg0.125Cd0.1875Zn0.6875O", "second": "Cd0.1875Zn0.8125O"}, "junction": "Mg₀.₁₂₅Cd₀.₁₈₇₅Zn₀.₆₈₇₅O/Cd₀.₁₈₇₅Zn₀.₈₁₂₅O on Cd₀.₁₈₇₅Zn₀.₈₁₂₅O(0001)", "substrate": "Cd0.1875Zn0.8125O", "face": "0001", "method": "VASP. Each layer is strained to the substrate's lattice and relaxed in r²SCAN+rVV10. Its band edges are HSE06's, plus the shift that spin–orbit coupling gives the valence edge in r²SCAN. A superlattice of the two, relaxed in r²SCAN, lines them up. An alloy's conduction edge is the centre of its lowest unfolded valley.", "check_against_measurements": {"summary": "Against ten measured wurtzite junctions, all with GaN or ZnO as one side, changes in the barrier for holes were worse than predicting none. That comes from ScAlN on GaN, which missed a second-hand value (Jin et al., 2020, as quoted by Lonergan et al., 2026) by 0.79 eV. Our DFT code gives the same barrier within 0.01, and the cause is unchecked. Scandium was left out of these rules after that was seen. The other nine missed by 0.07 on average, where their measured barriers average only 0.11 and none is over 0.25, so they miss the bar too. Of four barriers for electrons, two came out at about half the measured value, and one at over twice it. Larger barriers are unchecked, and the gaps weren't scored.", "properties": {"barrier for electrons": {"bar": "missed, with only four measured junctions against the six needed, which were 0.18 eV off on barriers that average 0.33", "least_change_taken_as_resolved": "0.35 eV"}, "barrier for holes": {"bar": "missed, with an error in a change of 0.25 eV, or 0.09 without one junction with scandium, where predicting no change has 0.17 and the bar is half of that", "least_change_taken_as_resolved": "0.35 eV"}}, "failed": {"barrier for holes, counting one junction with scandium, which was then left out of the family": "an error in a change of 0.25 eV, against a bar of 0.09 and 0.17 for predicting no change"}}, "limits": "The atoms are at rest and the interfaces abrupt. Each layer is taken as coherent and uniform, whether or not it could be grown so. This method's gaps are mostly too small, by up to about 0.3 eV in cubic III–V compounds, 0.5 in cubic II–VI ones and 0.9 in ZnO, so it can close a narrow gap that is really open. On this polar face the layers' polarisation gives them fields. The barriers are the steps at the interfaces, without those. An alloy's small cell can split its top valence bands without any strain, which lifts its valence edge. The small cell also mixes the valleys, so the conduction edge can lie 0.3 eV above the cell's lowest level, and is then uncertain by about 0.1. The line-up is the mean over two cuts of the alloy's cell, of which the first is shown.", "definition": "A barrier is the step in energy that a carrier meets in passing from the first layer into the second, as the mean of the superlattice's two interfaces. For electrons it is the second layer's conduction edge less the first's, and for holes the first layer's valence edge less the second's.", "barriers_eV": {"HSE06": {"electrons": -0.178, "holes": -0.141}, "HSE06 with spin–orbit coupling": {"electrons": -0.178, "holes": -0.148}}, "alignment_as_calculated": "of type I, with both carriers in the second layer, though its smaller barrier is near enough to zero for the method's error to change the type", "fields_along_0001_in_the_superlattices_layers_MV_per_cm": [1.0, -0.4], "first_layer": {"material": "Mg0.125Cd0.1875Zn0.6875O", "cell": "one special quasirandom structure of 32 atoms", "unstrained_a_by_Vegards_law_A": 3.298, "mean_strain_in_plane_percent": -0.03, "strain_along_growth_axis_percent": -0.56, "mean_tensile_stress_in_plane_GPa": -0.6, "mean_bond_lengths_A": {"Cd–O": 2.163, "Mg–O": 1.967, "Zn–O": 1.98}, "band_gap_eV": {"HSE06": 2.291, "HSE06 with spin–orbit coupling": 2.283}, "HSE06_valleys_above_conduction_edge_eV": {"Γ": [0.0], "U": [4.65, 4.65, 4.69], "M": [5.03, 5.04, 5.02], "K": [6.38]}, "r2SCAN_splitting_of_top_two_valence_bands_by_strain_and_the_cells_low_symmetry_eV": 0.046, "structure_before_relaxing": {"cell_A": [[6.594, 0.0, 0.0], [-3.297, 5.711, 0.0], [0.0, 0.0, 10.658]], "symbols": ["Zn", "O", "Zn", "O", "Cd", "O", "Zn", "O", "Zn", "O", "Zn", "O", "Zn", "O", "Cd", "O", "Zn", "O", "Zn", "O", "Mg", "O", "Zn", "O", "Cd", "O", "Zn", "O", "Mg", "O", "Zn", "O"], "positions_A": [[-0.0, 1.904, 1.332], [-0.0, 1.904, 3.331], [1.648, 0.952, 3.997], [1.648, 0.952, 0.666], [-0.0, 1.904, 6.661], [-0.0, 1.904, 8.66], [1.648, 0.952, 9.326], [1.648, 0.952, 5.995], [-1.648, 4.759, 1.332], [-1.648, 4.759, 3.331], [-0.0, 3.807, 3.997], [-0.0, 3.807, 0.666], [-1.648, 4.759, 6.661], [-1.648, 4.759, 8.66], [-0.0, 3.807, 9.326], [-0.0, 3.807, 5.995], [3.297, 1.904, 1.332], [3.297, 1.904, 3.331], [4.946, 0.952, 3.997], [4.946, 0.952, 0.666], [3.297, 1.904, 6.661], [3.297, 1.904, 8.66], [4.946, 0.952, 9.326], [4.946, 0.952, 5.995], [1.648, 4.759, 1.332], [1.648, 4.759, 3.331], [3.297, 3.807, 3.997], [3.297, 3.807, 0.666], [1.648, 4.759, 6.661], [1.648, 4.759, 8.66], [3.297, 3.807, 9.326], [3.297, 3.807, 5.995]]}, "structure_after_relaxing": {"cell_A": [[6.594, 0.0, 0.0], [-3.297, 5.711, 0.0], [0.0, 0.0, 10.597]], "symbols": ["Zn", "O", "Zn", "O", "Cd", "O", "Zn", "O", "Zn", "O", "Zn", "O", "Zn", "O", "Cd", "O", "Zn", "O", "Zn", "O", "Mg", "O", "Zn", "O", "Cd", "O", "Zn", "O", "Mg", "O", "Zn", "O"], "positions_A": [[-0.007, 1.859, 1.345], [-0.016, 1.885, 3.354], [1.66, 0.945, 3.895], [1.657, 0.932, 0.73], [0.02, 1.881, 6.6], [0.022, 1.788, 8.772], [1.683, 0.945, 9.327], [1.791, 0.904, 5.852], [-1.68, 4.749, 1.354], [-1.691, 4.745, 3.334], [-0.05, 3.798, 3.954], [-0.092, 3.742, 0.87], [-1.678, 4.785, 6.538], [-1.766, 4.867, 8.514], [-0.007, 3.877, 9.294], [-0.018, 3.937, 5.933], [3.304, 1.908, 1.291], [3.294, 1.918, 3.278], [4.912, 0.977, 3.973], [4.939, 1.058, 0.626], [3.292, 1.896, 6.608], [3.281, 1.894, 8.599], [4.921, 0.957, 9.248], [4.816, 0.921, 5.926], [1.734, 4.754, 1.405], [1.656, 4.743, 3.58], [3.322, 3.765, 4.029], [3.435, 3.728, 0.547], [1.656, 4.78, 6.507], [1.763, 4.844, 8.497], [3.303, 3.811, 9.169], [3.292, 3.776, 6.004]]}}, "second_layer": {"material": "Cd0.1875Zn0.8125O", "cell": "one special quasirandom structure of 32 atoms", "unstrained_a_by_Vegards_law_A": 3.297, "mean_strain_in_plane_percent": 0.0, "strain_along_growth_axis_percent": -0.13, "mean_tensile_stress_in_plane_GPa": 0.2, "mean_bond_lengths_A": {"Cd–O": 2.166, "Zn–O": 1.981}, "band_gap_eV": {"HSE06": 1.972, "HSE06 with spin–orbit coupling": 1.956}, "HSE06_valleys_above_conduction_edge_eV": {"Γ": [0.0], "U": [4.76, 4.77, 4.76], "M": [5.1, 5.14, 5.1], "K": [6.58]}, "r2SCAN_splitting_of_top_two_valence_bands_by_strain_and_the_cells_low_symmetry_eV": 0.032, "structure_before_relaxing": {"cell_A": [[6.594, 0.0, 0.0], [-3.297, 5.711, 0.0], [0.0, 0.0, 10.66]], "symbols": ["Cd", "O", "Zn", "O", "Zn", "O", "Zn", "O", "Zn", "O", "Zn", "O", "Zn", "O", "Zn", "O", "Cd", "O", "Zn", "O", "Zn", "O", "Zn", "O", "Zn", "O", "Cd", "O", "Zn", "O", "Zn", "O"], "positions_A": [[-0.0, 1.904, 1.332], [-0.0, 1.904, 3.331], [1.648, 0.952, 3.998], [1.648, 0.952, 0.666], [-0.0, 1.904, 6.662], [-0.0, 1.904, 8.661], [1.648, 0.952, 9.328], [1.648, 0.952, 5.996], [-1.648, 4.759, 1.332], [-1.648, 4.759, 3.331], [-0.0, 3.807, 3.998], [-0.0, 3.807, 0.666], [-1.648, 4.759, 6.662], [-1.648, 4.759, 8.661], [-0.0, 3.807, 9.328], [-0.0, 3.807, 5.996], [3.297, 1.904, 1.332], [3.297, 1.904, 3.331], [4.946, 0.952, 3.998], [4.946, 0.952, 0.666], [3.297, 1.904, 6.662], [3.297, 1.904, 8.661], [4.946, 0.952, 9.328], [4.946, 0.952, 5.996], [1.648, 4.759, 1.332], [1.648, 4.759, 3.331], [3.297, 3.807, 3.998], [3.297, 3.807, 0.666], [1.648, 4.759, 6.662], [1.648, 4.759, 8.661], [3.297, 3.807, 9.328], [3.297, 3.807, 5.996]]}, "structure_after_relaxing": {"cell_A": [[6.594, 0.0, 0.0], [-3.297, 5.711, 0.0], [0.0, 0.0, 10.646]], "symbols": ["Cd", "O", "Zn", "O", "Zn", "O", "Zn", "O", "Zn", "O", "Zn", "O", "Zn", "O", "Zn", "O", "Cd", "O", "Zn", "O", "Zn", "O", "Zn", "O", "Zn", "O", "Cd", "O", "Zn", "O", "Zn", "O"], "positions_A": [[-0.0, 1.9, 1.413], [-0.0, 1.906, 3.607], [1.656, 0.919, 4.09], [1.618, 0.832, 0.485], [0.0, 1.915, 6.615], [-0.0, 1.924, 8.6], [1.635, 0.945, 9.189], [1.653, 0.928, 6.072], [-1.633, 4.766, 1.243], [-1.522, 4.848, 3.236], [-0.0, 3.859, 4.012], [0.0, 3.904, 0.587], [-1.626, 4.745, 6.694], [-1.64, 4.74, 8.653], [-0.0, 3.804, 9.266], [0.0, 3.822, 6.0], [3.297, 1.878, 1.315], [3.297, 1.782, 3.498], [4.938, 0.919, 4.09], [4.975, 0.832, 0.485], [3.297, 1.886, 6.683], [3.297, 1.913, 8.667], [4.959, 0.945, 9.189], [4.941, 0.928, 6.072], [1.633, 4.766, 1.243], [1.523, 4.848, 3.236], [3.297, 3.876, 4.02], [3.297, 3.929, 0.613], [1.626, 4.745, 6.694], [1.64, 4.74, 8.653], [3.297, 3.821, 9.264], [3.297, 3.804, 6.201]]}}, "superlattice_before_relaxing": {"cell_A": [[6.594, 0.0, 0.0], [-3.297, 5.711, 0.0], [0.0, 0.0, 31.864]], "symbols": ["Zn", "O", "Zn", "O", "Cd", "O", "Zn", "O", "Zn", "O", "Zn", "O", "Zn", "O", "Cd", "O", "Zn", "O", "Zn", "O", "Mg", "O", "Zn", "O", "Cd", "O", "Zn", "O", "Mg", "O", "Zn", "O", "Zn", "O", "Zn", "O", "Zn", "O", "Zn", "O", "Zn", "O", "Zn", "O", "Cd", "O", "Zn", "O", "Cd", "O", "Zn", "O", "Zn", "O", "Zn", "O", "Zn", "O", "Zn", "O", "Zn", "O", "Zn", "O", "Cd", "O", "Zn", "O", "Zn", "O", "Zn", "O", "Zn", "O", "Cd", "O", "Zn", "O", "Zn", "O", "Cd", "O", "Zn", "O", "Zn", "O", "Zn", "O", "Cd", "O", "Zn", "O", "Zn", "O", "Cd", "O"], "positions_A": [[-0.007, 1.859, 1.345], [-0.016, 1.885, 3.354], [1.66, 0.945, 3.895], [1.657, 0.932, 0.73], [0.02, 1.881, 6.6], [0.022, 1.788, 8.772], [1.683, 0.945, 9.327], [1.791, 0.904, 5.852], [-1.68, 4.749, 1.354], [-1.691, 4.745, 3.334], [-0.05, 3.798, 3.954], [-0.092, 3.742, 0.87], [-1.678, 4.785, 6.538], [-1.766, 4.867, 8.514], [-0.007, 3.877, 9.294], [-0.018, 3.937, 5.933], [3.304, 1.908, 1.291], [3.294, 1.918, 3.278], [4.912, 0.977, 3.973], [4.939, 1.058, 0.626], [3.292, 1.896, 6.608], [3.281, 1.894, 8.599], [4.921, 0.957, 9.248], [4.816, 0.921, 5.926], [1.734, 4.754, 1.405], [1.656, 4.743, 3.58], [3.322, 3.765, 4.029], [3.435, 3.728, 0.547], [1.656, 4.78, 6.507], [1.763, 4.844, 8.497], [3.303, 3.811, 9.169], [3.292, 3.776, 6.004], [-0.007, 1.859, 11.942], [-0.016, 1.885, 13.951], [1.66, 0.945, 14.492], [1.657, 0.932, 11.327], [-1.68, 4.749, 11.95], [-1.691, 4.745, 13.931], [-0.05, 3.798, 14.551], [-0.092, 3.742, 11.467], [3.304, 1.908, 11.888], [3.294, 1.918, 13.874], [4.912, 0.977, 14.57], [4.939, 1.058, 11.222], [1.734, 4.754, 12.002], [1.656, 4.743, 14.176], [3.322, 3.765, 14.626], [3.435, 3.728, 11.144], [-0.0, 1.9, 17.309], [-0.0, 1.906, 19.503], [1.656, 0.919, 19.986], [1.618, 0.832, 16.38], [0.0, 1.915, 22.51], [-0.0, 1.924, 24.496], [1.635, 0.945, 25.084], [1.653, 0.928, 21.967], [-1.633, 4.766, 17.138], [-1.522, 4.848, 19.132], [-0.0, 3.859, 19.907], [0.0, 3.904, 16.483], [-1.626, 4.745, 22.589], [-1.64, 4.74, 24.548], [-0.0, 3.804, 25.162], [-0.0, 3.822, 21.896], [3.297, 1.878, 17.21], [3.297, 1.782, 19.393], [4.938, 0.919, 19.986], [4.975, 0.832, 16.38], [3.297, 1.886, 22.578], [3.297, 1.913, 24.562], [4.959, 0.945, 25.084], [4.941, 0.928, 21.967], [1.633, 4.766, 17.138], [1.523, 4.848, 19.132], [3.297, 3.876, 19.915], [3.297, 3.929, 16.508], [1.626, 4.745, 22.589], [1.64, 4.74, 24.548], [3.297, 3.821, 25.16], [3.297, 3.804, 22.097], [-0.0, 1.9, 27.954], [-0.0, 1.906, 30.148], [1.656, 0.919, 30.631], [1.618, 0.832, 27.026], [-1.633, 4.766, 27.784], [-1.522, 4.848, 29.777], [-0.0, 3.859, 30.553], [0.0, 3.904, 27.128], [3.297, 1.878, 27.856], [3.297, 1.782, 30.039], [4.938, 0.919, 30.631], [4.975, 0.832, 27.026], [1.633, 4.766, 27.784], [1.523, 4.848, 29.777], [3.297, 3.876, 30.561], [3.297, 3.929, 27.154]]}, "superlattice_after_relaxing": {"cell_A": [[6.594, 0.0, 0.0], [-3.297, 5.711, 0.0], [0.0, 0.0, 31.864]], "symbols": ["Zn", "O", "Zn", "O", "Cd", "O", "Zn", "O", "Zn", "O", "Zn", "O", "Zn", "O", "Cd", "O", "Zn", "O", "Zn", "O", "Mg", "O", "Zn", "O", "Cd", "O", "Zn", "O", "Mg", "O", "Zn", "O", "Zn", "O", "Zn", "O", "Zn", "O", "Zn", "O", "Zn", "O", "Zn", "O", "Cd", "O", "Zn", "O", "Cd", "O", "Zn", "O", "Zn", "O", "Zn", "O", "Zn", "O", "Zn", "O", "Zn", "O", "Zn", "O", "Cd", "O", "Zn", "O", "Zn", "O", "Zn", "O", "Zn", "O", "Cd", "O", "Zn", "O", "Zn", "O", "Cd", "O", "Zn", "O", "Zn", "O", "Zn", "O", "Cd", "O", "Zn", "O", "Zn", "O", "Cd", "O"], "positions_A": [[0.004, 1.924, 1.319], [0.022, 1.93, 3.333], [1.676, 0.958, 3.911], [1.653, 0.94, 0.767], [0.05, 1.877, 6.637], [0.028, 1.796, 8.798], [1.699, 0.955, 9.322], [1.81, 0.91, 5.86], [-1.617, 4.76, 1.388], [-1.615, 4.753, 3.362], [-0.002, 3.808, 4.034], [-0.117, 3.761, 0.613], [-1.661, 4.792, 6.542], [-1.767, 4.882, 8.507], [0.004, 3.9, 9.254], [0.018, 3.941, 5.991], [3.313, 1.88, 1.353], [3.326, 1.907, 3.334], [4.966, 0.997, 3.982], [4.961, 1.056, 0.686], [3.319, 1.902, 6.585], [3.287, 1.9, 8.567], [4.918, 0.965, 9.234], [4.853, 0.93, 5.931], [1.622, 4.744, 1.444], [1.688, 4.756, 3.613], [3.368, 3.777, 4.011], [3.421, 3.747, 0.822], [1.699, 4.792, 6.502], [1.785, 4.857, 8.48], [3.313, 3.81, 9.155], [3.321, 3.781, 5.992], [-0.016, 1.863, 11.886], [-0.029, 1.877, 13.883], [1.625, 0.925, 14.447], [1.661, 0.932, 11.314], [-1.684, 4.746, 11.931], [-1.703, 4.721, 13.902], [-0.058, 3.771, 14.512], [-0.105, 3.744, 11.419], [3.299, 1.911, 11.898], [3.277, 1.915, 13.892], [4.922, 0.953, 14.507], [4.918, 1.058, 11.203], [1.727, 4.744, 11.946], [1.629, 4.721, 14.109], [3.292, 3.786, 14.615], [3.436, 3.716, 11.123], [-0.003, 1.888, 17.325], [-0.016, 1.901, 19.518], [1.634, 0.918, 20.024], [1.609, 0.815, 16.387], [-0.007, 1.914, 22.522], [-0.004, 1.919, 24.504], [1.637, 0.939, 25.063], [1.646, 0.925, 21.998], [-1.646, 4.759, 17.174], [-1.534, 4.857, 19.16], [-0.014, 3.853, 19.916], [-0.041, 3.885, 16.492], [-1.631, 4.736, 22.59], [-1.642, 4.731, 24.547], [-0.0, 3.802, 25.152], [-0.003, 3.818, 21.904], [3.253, 1.857, 17.287], [3.278, 1.787, 19.458], [4.925, 0.912, 20.008], [4.937, 0.85, 16.441], [3.297, 1.887, 22.581], [3.3, 1.911, 24.564], [4.957, 0.938, 25.085], [4.94, 0.923, 21.986], [1.59, 4.759, 17.128], [1.494, 4.853, 19.135], [3.271, 3.893, 19.915], [3.279, 3.91, 16.592], [1.623, 4.74, 22.593], [1.64, 4.735, 24.549], [3.295, 3.818, 25.152], [3.292, 3.803, 22.098], [0.01, 1.889, 27.915], [0.017, 1.895, 30.099], [1.654, 0.916, 30.637], [1.625, 0.82, 26.998], [-1.633, 4.762, 27.761], [-1.527, 4.863, 29.75], [-0.022, 3.843, 30.502], [0.002, 3.902, 27.119], [3.29, 1.871, 27.835], [3.284, 1.774, 30.015], [4.945, 0.942, 30.586], [4.971, 0.821, 27.024], [1.631, 4.758, 27.78], [1.518, 4.849, 29.78], [3.304, 3.868, 30.518], [3.293, 3.926, 27.149]]}, "run_times": ["r²SCAN+rVV10 relaxation of a strained layer in VASP, 2 runs (32 atoms): 2,478 to 3,960 s each on 16 vCPUs (Intel Xeon).", "r²SCAN and HSE06 levels of a strained layer in VASP, 2 runs (32 atoms): 3,475 to 6,565 s each on 16 vCPUs (AMD EPYC, Intel Xeon).", "r²SCAN levels of a strained layer, without and with spin–orbit coupling, in VASP, 2 runs (32 atoms): 780 to 856 s each on 16 vCPUs (AMD EPYC).", "r²SCAN relaxation of the superlattice in VASP, 2 runs (96 atoms): 3,850 to 4,619 s each on 60 vCPUs (Intel Xeon)."]}